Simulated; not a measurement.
{"fragment": "Ru(CO)2", "formula": "RuC2O2", "covered_by": "O*, 12 in the cell, or 11.8 a nm²", "face": "Ru(0001)", "about": "Part of a network of reactions for the thermal atomic layer deposition of Ru on itself. The slab was cut from the crystal at rev-vdW-DF2's lattice (a = 2.711, c = 4.276 Å), and is 6.4 Å thick, with its lowest 50% of atoms held. In rev-vdW-DF2's tests of this slab with Cl, CO and an adatom, a finer k-mesh than the energies' moved an energy of adsorption by up to 0.01 eV (0.5%), a wider cell (where the site was the same) by 0.01 eV (0.6%), and more held layers by 0.07 eV (3.3%), where the percentages are of those energies' mean size.", "method": "Plane-wave PAW DFT in our DFT code. rev-vdW-DF2 made the structures and vibrations, from starts that learned potentials proposed, and r²SCAN+rVV10, optB88-vdW and RPBE are single points on those structures. optB88-vdW is close kin to rev-vdW-DF2, so their agreement shows little. RPBE has no dispersion, so it binds large fragments too weakly, to the slab and to each other. A star marks what is adsorbed. Energies are electronic, with no zero-point energy unless they say so. PET-MAD ran with D3 dispersion. The slab is Ru64, with its lowest 32 atoms held, in a cell of 1.02 nm² by 25 Å, with a dipole correction. Its k-mesh is 2×2 shifted for structures and 3×3 shifted for energies, which are extrapolated from a Gaussian smearing of 0.2 eV. Each energy had a search for lower electronic states. rev-vdW-DF2's also tested for a magnet, and the other methods have spin only where it found one. In a bond or a structure the slab's atoms are marked (s) and the layer's (l), and z is from the slab's highest atom under the layer alone. Atoms count as bonded within 1.22 times the sum of their covalent radii plus 0.1 Å, and hollows of different stacking aren't told apart. Wavenumbers are with the slab held still, so by the reduced mass the stretch of a bond to one of its atoms is too low, by up to about half where that atom is much the lighter. The layer is held still too, so the stretch of a heavy atom's bond to one of its light atoms can be several times too low. The layer's copies are spectators, and whatever the equation names is added to them. Every structure has that same count, which stay whole on the slab but are arranged anew, and its energy is taken against the layer alone, as its own search arranged it, which needn't be the lowest way. What is added can squeeze the spectators into the rest of a small cell, which can cost more than on a wide face at this coverage. Only a metal atom that is added, bare or in a complex, may bond to spectators, and not if one of its ligands is their like. Any other bond to one counts as another species, and so as another step. Whether such a layer would form, or last at a process's temperature, isn't tested here.", "the_layer_alone_in_rev-vdW-DF2": {"copies_by_their_bonds": {"O to 3 Ru": 12}}, "known_errors": ["Against 9 binding energies of H, O and small molecules on Ru, Rh and Ir, derived from measurements, the mean absolute error was 0.33 eV (29% of the mean size) in rev-vdW-DF2, 0.49 (43%) in r²SCAN+rVV10, 0.33 (29%) in optB88-vdW and 0.29 (25%) in RPBE. In rev-vdW-DF2, all of them were too strong. RPBE's error is mostly that of NH₃ and two alkanes, which it binds too weakly or not at all. In rev-vdW-DF2, 7 differences between them of over 0.2 eV (0.61 on average) were 25% off, and 100% had the right sign. So rev-vdW-DF2 missed our pass mark (0.2 eV and 25%, with differences under 50% off and 85% right in sign). Trends between faces are barely tested. No measured case had a halogen, a precursor or a large ligand, or was on Mo or a compound.", "In all 26 whole reactions that were checked against tabulated enthalpies (of metal halides, carbonyls and RuO₄), all four methods put the way from the gaseous precursor to the film too far uphill, by a mean 1.6 to 1.9 eV a molecule (47% to 57% of the mean size). Their spread doesn't show this error, and how it's shared among the steps is unknown.", "That check is of clean faces. Among spectators only two values were checked, water's binding among O on Ru and CO's barrier to burning among O on Rh (with 0.44 of a layer, against the measured 0.5), and the mean absolute error was 0.18 eV (20% of the mean size) in rev-vdW-DF2, 0.33 (37%) in r²SCAN+rVV10, 0.18 (21%) in optB88-vdW and 0.27 (30%) in RPBE. These are too few for a pass.", "A lower arrangement may exist. A fragment that is no step's reactant has seldom had such a start.", "Of 161 random states and tops on covered faces, a search twice as long from another seed found one lower by over 0.1 eV for 29 (18%), by 1.12 eV at most, and only a higher one for 25. It found one for 1 of the 2 that had none.", "In 14 random cases with no spin in the narrower cells, VASP's r²SCAN+rVV10 gave the saddles' heights over their two ends within 0.008 eV of this program's on average (1.0% of their mean size), and 0.04 eV at worst."], "search": "The learned potential PET-MAD relaxed 56 starts, and then 32 changes to the lowest. Some were set aside, as it broke up (2 starts); two spectators came within bonding distance (1 start); it bonded to a spectator (1 start). Another learned potential relaxed the lowest again. DFT relaxed 5 of the proposed structures.", "reaction": "Ru(solid) + 2 CH4(g) + 2 H2O(g) → Ru(CO)2* + 6 H2(g)", "its_energy_eV": {"covered": {"rev-vdW-DF2": 4.17, "r²SCAN+rVV10": 4.45, "optB88-vdW": 3.84, "RPBE": 4.81, "range": "0.97 eV, 22% of their mean size (0.61 eV without RPBE)", "signs": "agree"}, "clean": {"rev-vdW-DF2": 2.8, "r²SCAN+rVV10": 3.03, "optB88-vdW": 2.7, "RPBE": 3.82}}, "rise_from_the_clean_face_eV": {"rev-vdW-DF2": 1.37, "r²SCAN+rVV10": 1.42, "optB88-vdW": 1.13, "RPBE": 0.98, "range": "0.44 eV, 36% of their mean size (0.29 eV without RPBE)", "signs": "agree"}, "in_rev-vdW-DF2": {"bonded": "Ru to 3 Ru; Ru to a spectator's O", "bonded_on_the_clean_face": "Ru to 3 Ru; C to 2 Ru; O to 1 Ru; C to 3 Ru", "bonds_to_the_slab_Å": {"Ru1–Ru(s)": [2.65, 2.77, 3.09]}, "own_bonds_Å": {"Ru1–C2": 1.86, "C2–O3": 1.15, "Ru1–C4": 1.84, "C4–O5": 1.15}, "bader_charge_e": 0.47, "bader_charges_e": {"Ru1": 0.7, "C2": 0.95, "O3": -1.07, "C4": 0.96, "O5": -1.07}, "work_function_eV": {"the_layer_alone": 6.48, "with_it": 6.1}, "wavenumbers_cm-1": "39 43 73 84 107 129 161 419 426 476 512 513 611 1972 2023", "to_the_nearest_spectators_Å": ["Ru1–O(l) 2.08", "C2–O(l) 2.94", "Ru1–O(l) 3.11"], "structure_Å": "Ru1 0.00 0.00 2.32; C2 0.79 -1.40 3.24; O3 1.28 -2.23 3.88; C4 -1.54 -0.42 3.24; O5 -2.52 -0.71 3.78; Ru(s) -0.39 -1.23 0.01; Ru(s) -1.73 1.00 -0.04; Ru(s) 0.95 1.03 -0.08; O(l) -0.37 1.76 1.28; O(l) 2.27 -2.88 1.18; O(l) 2.24 1.85 1.19"}, "notes_on_the_results": {"doubts": ["Ru(CO)2* on the clean face has a ligand that touches its Ru only by another atom than the usual C, which is 2.55 Å away."]}, "run_times": ["a search for a fragment's layers with the learned potential PET-MAD (82 atoms): 707 s on 16 vCPUs (AMD EPYC).", "anneals by molecular dynamics, and relaxations with a learned potential, and not DFT (76 atoms): 113 s on one shared H100.", "relaxations with a learned potential, and not DFT, 2 runs (76 to 81 atoms): 1 s each on one shared H100.", "rev-vdW-DF2 relaxation of a slab in our DFT code, 9 runs (76 to 81 atoms): 34 to 271 s each on 16 vCPUs (AMD EPYC, Intel Xeon).", "rev-vdW-DF2 single point on a slab in our DFT code, with a search for lower electronic states, 4 runs (76 to 81 atoms): 18 to 288 s each on 16 vCPUs (AMD EPYC).", "a search for a fragment's poses with the learned potential PET-MAD (69 atoms): 247 s on 16 vCPUs (AMD EPYC).", "a search for a fragment's poses among spectators with the learned potential PET-MAD (81 atoms): 306 s on 16 vCPUs (Intel Xeon).", "r²SCAN+rVV10 single point on a slab in our DFT code, with a search for lower electronic states, 2 runs (76 to 81 atoms): 155 to 195 s each on 16 vCPUs (AMD EPYC).", "optB88-vdW single point on a slab in our DFT code, with a search for lower electronic states, 2 runs (76 to 81 atoms): 57 to 176 s each on 16 vCPUs (AMD EPYC, Intel Xeon).", "RPBE single point on a slab in our DFT code, with a search for lower electronic states, 2 runs (76 to 81 atoms): 37 to 68 s each on 16 vCPUs (AMD EPYC, Intel Xeon).", "rev-vdW-DF2 force constants of an adsorbate by finite differences in our DFT code (81 atoms): 495 s on 16 vCPUs (AMD EPYC)."]}